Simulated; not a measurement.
{"formula": "GeSi3O8", "space_group": "P3_221", "property": "Bader charges", "method": {"name": "r²SCAN, with Bader's analysis of the density", "program": "our DFT code", "known_error": "In our tests on over 100 crystals, our DFT code's and VASP's mean charges of an element differed by 0.01 e in the median, and by about 0.3 e at most, in perchlorates, where our DFT code's match a calculation with all the electrons."}, "notes": ["Sites are numbered by element in the order of the structure's list, and are given only where an element's atoms differ by 0.05 e or more.", "A Bader charge is not an oxidation state: in a salt it's usually smaller, and in an alloy it also counts how the atoms share the space.", "Our own script averages the atoms' charges, and gives any maximum of the density on a bond between two like atoms of a non-metal or metalloid to those atoms.", "The remaining notes are on the crystal's structure and ground state.", "The gap in r²SCAN is typically 20 to 30% too narrow, by our tests."], "structure": {"cell": {"a": 9.877, "c": 5.465}, "sites": [["Ge", "3a", 0.2359, 0, "2/3"], ["Si", "3a", 0.7296, 0, "2/3"], ["Si", "6c", 0.232, 0.5026, 0.6811], ["O", "6c", 0.0582, 0.8527, 0.5585], ["O", "6c", 0.0658, 0.3701, 0.5717], ["O", "6c", 0.1408, 0.7072, 0.2306], ["O", "6c", 0.2095, 0.6407, 0.7957]], "relaxed_in": "r²SCAN", "starting_structure": "an ordered model of a disordered alloy, made by putting other elements into a structure from the Materials Project or the Crystallography Open Database and relaxing it with the learned potential PET-OMat"}, "values": {"mean_charges_e": {"Ge": 2.61, "Si": 3.36, "O": -1.59}, "charges_of_unlike_sites_e": {"O1": -1.49, "O2": -1.49, "O3": -1.68, "O4": -1.68}, "mean_basin_volumes_Å3": {"Ge": 7.5, "Si": 2.7, "O": 17.3}}, "ground_state": {"method": "r²SCAN", "program": "our DFT code", "energy_above_hull_meV_per_atom": 22, "magnetic_order": "none"}, "run_times": {"this_property": ["Our DFT code, r²SCAN single point with Bader charges (36 atoms, 112 k-points): 19 s on 16 vCPUs (AMD EPYC)."]}}